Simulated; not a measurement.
{"formula": "Pd6In2Te", "space_group": "P-62m", "property": "plasma frequency and Fermi velocity", "method": {"name": "r²SCAN", "program": "The DFT code and BoltzTraP2 26.3.1", "known_error": "In our tests on 28 metals, its plasma frequencies missed the measured ones by 13% in the median and were mostly too high, most of all in the magnets Fe and FeSn, at 1.7 and 2.6 times the measured."}, "notes": ["BoltzTraP2 interpolated the bands from 294 irreducible k-points. The sums over the Fermi surface are at 300 K, without spin–orbit coupling. The plasma frequency is Drude's, unscreened. All electrons are taken to have one mean free path λ, which isn't calculated. Correlations that make electrons heavier are left out."], "values": {"plasma_frequency_eV": 3.88, "rms_fermi_velocity_1e5_m_per_s": 6.49, "resistivity_times_mean_free_path_1e-16_ohm_m2": 22.7, "lowest_plasma_frequency_eV": 3.84, "highest_plasma_frequency_eV": 3.9, "resistivity_times_mean_free_path_along_best_axis_1e-16_ohm_m2": 22.4, "resistivity_times_mean_free_path_along_worst_axis_1e-16_ohm_m2": 23.2}, "structure": {"cell": {"a": 7.337, "c": 3.346}, "sites": [["Pd", "3f", 0.2835, 0, 0], ["Pd", "3g", 0.6172, 0, 0.5], ["In", "2c", "1/3", "2/3", 0], ["Te", "1b", 0, 0, 0.5]], "relaxed_in": "r²SCAN", "starting_structure": "a calculated one from the Alexandria database"}, "ground_state": {"method": "r²SCAN", "program": "dft", "energy_above_hull_meV_per_atom": 65, "magnetic_order": "none"}, "notes_on_the_results": {"notes": ["The plasma frequency is 3.90 eV in the ab plane and 3.84 along c, with a root mean square of 3.88. On their own k-mesh, these sums have 0.24 states per eV and atom at the Fermi level.", "The resistivity times λ is 22.4 × 10⁻¹⁶ Ω m² in the ab plane and 23.2 along c, with a harmonic mean of 22.7."]}, "run_times": {"this_property": ["r²SCAN single point with band energies, 2 runs (9 atoms, 324 k-points): 18 s (bands at 64 k-points) and 45 s (bands at 132 k-points) on 4 vCPUs.", "r²SCAN single point with band energies, 3 runs (9 atoms, 324 k-points): from 22 s (bands at 294 k-points) to 31 s (bands at 320 k-points) on 16 vCPUs, summing to 76 s.", "BoltzTraP2, band interpolation and Boltzmann transport, 3 runs (9 atoms, 4 bands): from 6 s (294 irreducible k-points) to 7 s (132 irreducible k-points) on 4 vCPUs (Intel Xeon), summing to 20 s.", "Together these used 26 vCPU-minutes."]}}